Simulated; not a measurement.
{"material": "amorphous TiO₂", "defect": "La in place of Ti", "method": "These results are calculated by density functional theory, in the hybrid HSE06 unless a key names another functional. The film is modelled by 6 periodic cells, with no surface, which were chosen from 8 for a low energy and a wide gap. First the learned potential PET-MAD-S 1.6 quenched them from the melt at about 50 K/ps, with springs to keep hot anions from pairing. r²SCAN then aged each by keeping whichever of over 100 local disturbances lowered it, and r²SCAN+rVV10 relaxed it to zero stress. Plain r²SCAN then relaxed its atoms once more. Each site is a random Ti atom of a cell. The film only relaxes about the defect, and isn't melted or annealed with it, so an impurity that was there during growth may be bonded otherwise. Our plane-wave PAW DFT code relaxed each charge at fixed volume and spin, first in r²SCAN (500 eV) from distorted starts and from the neighbouring charges' structures, and then in HSE06 (450 eV) from the best of those, at Γ. Spin–orbit coupling and zero-point motion are left out. Charged cells have Kumagai and Oba's correction, and vertical levels that of Gake et al., both in our own code, with the film's dielectric constants from perturbation theory in r²SCAN, at Γ in one to three of its cells.", "known_error": "In our tests, mostly on vacancies, H and main-group guests in oxides and nitrides, a site's thermodynamic level in HSE06 moved by 0.05 eV in VASP at the same structures (root mean square), by 0.2 in a cell four times as large, and by 0.2 with 60% more starts, which moved a mean of six sites by 0.1. Most hardly moved, and a few by 1 eV or more. Those starts moved HSE06's vertical levels by 0.4 eV, and formation energies in both HSE06 and r²SCAN by 0.2, apart from two sites in Si₃N₄. Where we compared them, HSE06's gaps of such cells lay from about 1.5 eV under measured ones (SiO₂ and AlN) to about 1 over (Nb₂O₅), so whether a level near an edge is in a real film's gap isn't settled.", "check_against_measurements": "In HSE06, eleven vertical levels in amorphous oxides were 0.9 eV from measured absorption, photoemission and detrapping energies (root mean square), which misses our bar of 0.6, though an absorption also has the attraction that these leave out. The error in a change was 1.2 eV, against 2.1 for predicting none. HSE06's thermodynamic levels in two silicate glasses failed against redox potentials in melts: under 80% of pairs were in order, and changes were worse than predicting none. A melt compensates each charge and these cells don't, and the errors follow the defect's charge, by about 1 eV for each unit.", "definitions": "A level is the Fermi level at which two relaxed charges are equal in energy, whatever barrier lies between them. A vertical level keeps the atoms of its first charge, and has no attraction between electron and hole. Each method's edges are its own highest filled and lowest empty levels of the same cell with nothing added. They can be tail states, and they and the film's own traps can lie on the miscoordinated atoms that a fast quench leaves. U is the level at which a charge gains an electron less that at which it loses one. It is given only at sites where every carrier is on or beside the defect, and the spin on the La changes in both steps with no bond between anions made or broken, so its mean needn't be the difference of the mean levels. A carrier counts as spread if under about half of it lies in a sphere of 15 atoms' volume. So small a cell can't hold a shallow, hydrogen-like state. A state with no unpaired electron is spin-restricted. Each method has its own state of each charge, which is the lowest that it found, except that one with a spread carrier has to be 0.7 eV lower to count, and one with a carrier trapped elsewhere 0.5 eV. Charges that weren't tried can be lower, as the film itself can trap further carriers. A bond is any contact within 0.45 Å of the covalent radii's sum that no third atom bridges at over 80°. Formation energies have the Fermi level at the method's own valence edge, and exchange atoms with double hcp La and ω-Ti. They leave out what the glass itself gained, where undoing the defect shows a gain. If the La held all the change, its formal valence would be the charge plus 4. An atom's spin or share is that in its Voronoi cell.", "charges_tried": ["0", "−1"], "site": "4 of 6", "place_angstrom": [5.74, 2.72, 0.76], "bonds_of_the_Ti_that_was_there_in_r2scan": "O at 1.82, O at 1.87, O at 1.89, O at 2.04, O at 2.08, O at 2.24 Å", "the_host_cells_atoms_by_number_of_bonds_in_r2scan": {"O": {"2": 16, "3": 46, "4": 10}, "Ti": {"4": 2, "5": 7, "6": 22, "7": 5}}, "structure_before_relaxing_made_from_the_r2scan_host": {"lattice_angstrom": [[10.589, 0.21, 0.247], [0.209, 10.843, 0.093], [0.248, 0.098, 10.787]], "positions_angstrom": {"O1": [4.36, 4.48, 0.69], "O2": [4.4, 3.55, 3.91], "O3": [6.6, 5.68, 9.8], "O4": [8.26, 1.69, 6.59], "O5": [0.23, 1.23, 9.55], "O6": [7.53, 3.65, 0.26], "O7": [5.27, 7.75, 9.95], "O8": [6.3, 8.4, 4.4], "O9": [2.71, 1.0, 9.96], "O10": [9.65, 1.86, 1.42], "O11": [5.15, 6.38, 3.42], "O12": [9.17, 4.1, 5.79], "O13": [9.73, 1.47, 4.36], "O14": [2.16, 7.64, 7.29], "O15": [6.7, 1.44, 4.33], "O16": [5.92, 8.26, 1.43], "O17": [1.65, 4.91, 0.65], "O18": [1.21, 3.0, 5.16], "O19": [9.97, 8.36, 7.82], "O20": [5.02, 11.01, 8.32], "O21": [1.53, 2.36, 2.55], "O22": [9.52, 4.67, 0.93], "O23": [6.15, 6.33, 6.13], "O24": [5.36, 10.74, 5.59], "O25": [3.48, 8.51, 4.7], "O26": [8.58, 3.46, 3.26], "O27": [1.55, 10.95, 1.4], "O28": [8.72, 2.81, 9.04], "O29": [8.7, 8.13, 2.75], "O30": [2.65, 4.91, 3.05], "O31": [4.94, 8.17, 7.07], "O32": [1.84, 6.01, 9.26], "O33": [10.25, 10.26, 3.14], "O34": [4.23, 5.68, 8.46], "O35": [10.91, 2.48, 7.53], "O36": [5.1, 2.55, 6.89], "O37": [10.17, 9.68, 0.49], "O38": [9.34, 7.13, 9.93], "O39": [0.26, 6.91, 0.8], "O40": [6.67, 3.71, 5.25], "O41": [6.74, 1.2, 0.63], "O42": [2.88, 9.31, 10.65], "O43": [2.73, 1.71, 7.47], "O44": [11.11, 8.79, 5.41], "O45": [5.82, 2.89, 9.52], "O46": [7.45, 5.16, 7.65], "O47": [3.3, 1.69, 4.91], "O48": [8.9, 10.67, 8.82], "O49": [8.42, 9.99, 5.31], "O50": [7.3, 6.3, 1.31], "O51": [4.2, 1.84, 1.37], "O52": [4.95, 10.31, 0.23], "O53": [2.67, 10.22, 6.71], "O54": [0.58, 3.67, 9.79], "O55": [10.02, 5.3, 8.28], "O56": [1.89, 4.13, 7.5], "O57": [6.98, 10.3, 2.7], "O58": [10.8, 6.26, 3.55], "O59": [3.26, 3.32, 9.47], "O60": [7.68, 5.84, 3.73], "O61": [0.97, 5.72, 5.89], "O62": [1.43, 8.18, 2.59], "O63": [10.82, 11.07, 6.74], "O64": [1.62, 10.93, 4.31], "O65": [6.15, 3.85, 2.23], "O66": [8.93, 6.74, 6.02], "O67": [0.88, 9.55, 8.85], "O68": [3.35, 6.85, 1.35], "O69": [7.35, 7.69, 8.48], "O70": [3.64, 5.91, 5.79], "O71": [7.95, 9.17, 10.67], "O72": [3.68, 9.83, 2.31], "Ti73": [6.67, 10.25, 0.93], "Ti74": [4.72, 7.19, 5.14], "Ti75": [4.5, 4.93, 2.55], "Ti76": [3.33, 4.97, 10.17], "Ti77": [9.33, 1.34, 7.91], "Ti78": [10.54, 7.0, 5.12], "Ti79": [0.19, 1.1, 2.45], "Ti80": [3.29, 0.39, 0.86], "Ti81": [7.06, 7.41, 10.6], "Ti82": [7.59, 5.26, 5.56], "Ti83": [10.26, 8.7, 2.05], "Ti84": [9.67, 3.01, 10.75], "Ti85": [5.87, 6.61, 8.03], "Ti86": [2.47, 3.14, 3.86], "Ti87": [4.48, 9.92, 6.96], "Ti88": [1.69, 1.22, 5.97], "Ti89": [2.62, 5.83, 7.33], "Ti90": [1.63, 6.22, 1.99], "Ti91": [8.24, 2.57, 4.84], "Ti92": [4.11, 8.37, 0.59], "Ti93": [1.15, 9.03, 7.07], "Ti94": [7.24, 4.03, 9.18], "Ti95": [2.43, 9.41, 3.56], "Ti96": [8.95, 6.79, 8.0], "Ti97": [1.48, 10.5, 10.35], "Ti98": [6.82, 10.24, 4.49], "Ti99": [10.8, 4.31, 6.84], "Ti100": [9.6, 9.2, 9.55], "Ti101": [10.9, 5.87, 10.48], "Ti102": [1.59, 2.42, 8.87], "Ti103": [5.2, 2.29, 5.07], "Ti104": [4.44, 1.93, 8.4], "Ti105": [7.01, 7.44, 2.92], "Ti106": [10.11, 10.49, 5.02], "Ti107": [7.96, 4.62, 2.05], "La108": [5.74, 2.72, 0.76]}}, "gap_in_hse06_ev": 4.23, "gap_in_r2scan_ev": 2.96, "levels": [{"charges": "0/−1", "above_valence_edge_in_hse06_ev": 1.35, "below_conduction_edge_in_hse06_ev": 2.88, "above_valence_edge_in_r2scan_ev": 0.7, "notes_on_hse06": ["Here the spin changes on the atoms beside the La, and hardly on the La itself."]}], "vertical_levels": [{"from_charge": "0", "to_charge": "−1", "above_valence_edge_in_hse06_ev": 3.13, "below_conduction_edge_in_hse06_ev": 1.11}, {"from_charge": "−1", "to_charge": "0", "above_valence_edge_in_hse06_ev": 0.2, "below_conduction_edge_in_hse06_ev": 4.03}], "states_in_hse06": [{"charge": "0", "unpaired_electrons": 1, "carriers": "on or beside the defect", "lowest_of_the_charges_tried_at_fermi_levels": "below 1.35 eV", "formation_energy_in_r2scan_ev": 0.62, "bonds_of_the_added_La": "O at 2.32, O at 2.43, O at 2.45, O at 2.52, O at 2.59, O at 2.60, O at 2.78, O at 2.79 Å", "atoms_with_most_spin": [{"atom": "O65", "spin": 0.76, "from_the_added_atom_angstrom": 2.4, "bonds": "Ti at 1.85, La at 2.45 Å"}, {"atom": "O1", "spin": 0.2, "from_the_added_atom_angstrom": 3.0, "bonds": "Ti at 1.82, Ti at 1.95 Å"}], "other_minima": [{"uncorrected_energy_over_this_in_hse06_ev": 0.09, "unpaired_electrons": 1}, {"uncorrected_energy_over_this_in_hse06_ev": 0.4, "unpaired_electrons": 1}], "unpaired_electrons_tried_in_either_method": [1], "starts": {"HSE06": 4, "r²SCAN": 11}, "largest_force_ev_per_angstrom": 0.032, "relaxed_positions_of_atoms_that_moved_over_0.15_angstrom": {"O1": [4.24, 4.34, 0.83], "O2": [4.55, 3.57, 3.68], "O5": [0.42, 1.39, 9.43], "O6": [7.63, 3.51, 0.17], "O7": [5.27, 7.65, 10.07], "O9": [2.99, 0.74, 10.04], "O10": [9.48, 1.77, 1.25], "O11": [5.16, 6.49, 3.61], "O12": [9.21, 4.12, 5.5], "O13": [9.62, 1.5, 4.16], "O14": [1.97, 7.53, 7.25], "O15": [6.57, 1.59, 4.27], "O16": [5.99, 7.99, 1.49], "O18": [1.39, 2.88, 4.93], "O21": [1.23, 2.4, 2.42], "O22": [9.75, 4.55, 0.94], "O23": [6.2, 6.44, 6.24], "O26": [8.18, 3.46, 3.02], "O27": [1.5, 11.01, 1.23], "O28": [8.76, 2.86, 8.89], "O29": [8.8, 8.2, 2.92], "O30": [2.5, 4.73, 3.11], "O32": [2.02, 5.96, 9.31], "O33": [10.52, 10.21, 3.14], "O34": [4.33, 5.59, 8.53], "O35": [10.9, 2.61, 7.27], "O38": [9.55, 6.78, 9.79], "O41": [6.77, 0.83, 0.19], "O42": [2.8, 9.04, 10.64], "O45": [5.77, 2.86, 9.36], "O46": [7.57, 5.22, 7.73], "O47": [3.45, 1.69, 4.86], "O48": [8.96, 10.85, 8.85], "O49": [8.41, 10.13, 5.18], "O50": [7.85, 6.4, 1.39], "O51": [3.78, 1.63, 2.04], "O52": [4.84, 10.07, 0.51], "O54": [0.41, 3.87, 9.47], "O55": [10.18, 5.38, 7.67], "O56": [1.96, 4.27, 7.22], "O57": [6.77, 10.56, 2.63], "O58": [10.3, 5.8, 3.25], "O59": [3.13, 3.24, 9.42], "O60": [7.69, 5.92, 3.89], "O61": [0.9, 5.81, 5.25], "O62": [1.11, 7.73, 2.99], "O65": [6.0, 4.83, 1.9], "O66": [8.97, 6.86, 5.93], "O68": [3.28, 6.71, 1.63], "O71": [8.04, 8.98, 10.68], "O72": [3.26, 9.53, 2.35], "Ti73": [6.67, 10.11, 0.84], "Ti74": [4.72, 7.26, 5.28], "Ti75": [4.31, 5.23, 2.56], "Ti76": [3.42, 4.83, 10.2], "Ti77": [9.35, 1.47, 7.78], "Ti78": [10.36, 7.09, 4.74], "Ti79": [0.05, 1.08, 2.26], "Ti80": [3.2, 0.27, 1.1], "Ti81": [7.13, 7.25, 10.72], "Ti82": [7.6, 5.33, 5.75], "Ti85": [5.96, 6.66, 8.16], "Ti86": [2.64, 2.83, 3.48], "Ti89": [2.77, 5.87, 7.46], "Ti90": [1.52, 5.99, 2.04], "Ti94": [7.18, 3.92, 9.3], "Ti95": [2.19, 9.23, 3.76], "Ti97": [1.67, 10.54, 10.21], "Ti99": [10.97, 4.42, 6.36], "Ti100": [9.58, 9.38, 9.52], "Ti102": [1.48, 2.64, 8.57], "Ti103": [5.15, 2.48, 5.12], "Ti107": [8.77, 5.09, 2.41], "La108": [6.24, 2.39, 1.82]}}, {"charge": "−1", "unpaired_electrons": 0, "lowest_of_the_charges_tried_at_fermi_levels": "above 1.35 eV", "formation_energy_in_r2scan_ev": 1.31, "correction_included_in_hse06_ev": -0.18, "bonds_of_the_added_La": "O at 2.30, O at 2.37, O at 2.50, O at 2.52, O at 2.54, O at 2.56, O at 2.58, O at 2.73 Å", "other_minima": [{"uncorrected_energy_over_this_in_hse06_ev": 0.14, "unpaired_electrons": 0}], "unpaired_electrons_tried_in_either_method": [0], "starts": {"HSE06": 2, "r²SCAN": 9}, "largest_force_ev_per_angstrom": 0.043, "relaxed_positions_of_atoms_that_moved_over_0.15_angstrom": {"O1": [4.18, 4.56, 0.69], "O2": [4.57, 3.51, 3.69], "O5": [0.34, 1.34, 9.44], "O7": [5.15, 7.69, 10.13], "O9": [2.87, 0.79, 10.04], "O10": [9.5, 1.78, 1.29], "O11": [5.19, 6.48, 3.53], "O12": [9.23, 4.08, 5.53], "O15": [6.54, 1.52, 4.4], "O16": [5.92, 8.13, 1.51], "O18": [1.41, 2.9, 4.99], "O21": [1.22, 2.43, 2.48], "O23": [6.28, 6.42, 6.12], "O24": [5.41, 10.52, 5.68], "O26": [8.15, 3.24, 3.07], "O27": [1.45, 11.01, 1.29], "O29": [8.69, 8.28, 2.75], "O30": [2.62, 4.71, 3.07], "O33": [10.45, 10.23, 3.19], "O35": [10.9, 2.59, 7.35], "O38": [9.62, 6.95, 9.76], "O41": [6.87, 0.8, 0.24], "O42": [2.75, 9.11, 10.73], "O47": [3.47, 1.7, 4.91], "O50": [7.63, 6.46, 1.23], "O51": [3.72, 1.67, 2.02], "O52": [4.82, 10.19, 0.49], "O54": [0.46, 3.83, 9.6], "O55": [10.09, 5.29, 7.79], "O56": [1.94, 4.2, 7.34], "O57": [6.71, 10.58, 2.67], "O58": [10.63, 5.89, 3.47], "O61": [1.09, 5.8, 5.58], "O62": [1.16, 7.83, 3.02], "O65": [6.16, 4.57, 2.12], "O66": [9.06, 6.79, 5.9], "O68": [3.3, 6.8, 1.68], "O71": [7.94, 9.0, 10.6], "O72": [3.31, 9.6, 2.38], "Ti73": [6.64, 10.1, 0.86], "Ti75": [4.45, 5.13, 2.48], "Ti78": [10.61, 7.03, 4.85], "Ti79": [0.04, 1.1, 2.33], "Ti80": [3.16, 0.31, 1.08], "Ti86": [2.65, 2.85, 3.53], "Ti90": [1.53, 6.01, 2.11], "Ti92": [3.95, 8.31, 0.75], "Ti94": [7.15, 3.93, 9.35], "Ti95": [2.24, 9.26, 3.8], "Ti99": [10.97, 4.38, 6.48], "Ti102": [1.5, 2.59, 8.66], "Ti103": [5.16, 2.51, 5.17], "Ti107": [8.03, 4.79, 2.05], "La108": [6.19, 2.2, 1.93]}}]}